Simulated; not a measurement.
{"formula": "Ti2VC3", "space_group": "Immm", "property": "Bader charges", "method": {"name": "r²SCAN, with Bader's analysis of the density", "program": "our DFT code", "known_error": "In our tests on over 100 crystals, our DFT code's and VASP's mean charges of an element differed by 0.01 e in the median, and by about 0.3 e at most, in perchlorates, where our DFT code's match a calculation with all the electrons."}, "notes": ["A Bader charge is not an oxidation state: in a salt it's usually smaller, and in an alloy it also counts how the atoms share the space.", "Our own script averages the atoms' charges, and gives any maximum of the density on a bond between two like atoms of a non-metal or metalloid to those atoms.", "Electrons between the atoms, as in an electride, count as an atom's unless the density has a maximum there."], "structure": {"cell": {"a": 3.013, "b": 4.258, "c": 9.053}, "sites": [["Ti", "4i", 0, 0, 0.3328], ["V", "2a", 0, 0, 0], ["C", "2d", 0.5, 0, 0.5], ["C", "4j", 0.5, 0, 0.1627]], "relaxed_in": "r²SCAN", "starting_structure": "a calculated one from the Alexandria database"}, "values": {"mean_charges_e": {"Ti": 1.78, "V": 1.64, "C": -1.73}, "mean_basin_volumes_Å3": {"Ti": 7.6, "V": 7.7, "C": 11.7}}, "ground_state": {"method": "r²SCAN", "program": "our DFT code", "energy_above_hull_meV_per_atom": 22, "magnetic_order": "none"}, "run_times": {"this_property": ["Our DFT code, r²SCAN single point with Bader charges (6 atoms, 1,536 k-points): 11 s on 4 vCPUs (AMD EPYC)."]}}